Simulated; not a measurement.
{"formula": "Y2Rh2Ge", "space_group": "C2/c", "property": "plasma frequency and Fermi velocity", "method": {"name": "r²SCAN", "program": "The DFT code and BoltzTraP2 26.3.1", "known_error": "In our tests on 28 metals, its plasma frequencies missed the measured ones by 13% in the median and were mostly too high, most of all in the magnets Fe and FeSn, at 1.7 and 2.6 times the measured."}, "notes": ["BoltzTraP2 interpolated the bands from 774 irreducible k-points. The sums over the Fermi surface are at 300 K, without spin–orbit coupling. The plasma frequency is Drude's, unscreened. All electrons are taken to have one mean free path λ, which isn't calculated. Correlations that make electrons heavier are left out."], "values": {"plasma_frequency_eV": 3.0, "rms_fermi_velocity_1e5_m_per_s": 3.28, "resistivity_times_mean_free_path_1e-16_ohm_m2": 19.3, "lowest_plasma_frequency_eV": 2.17, "highest_plasma_frequency_eV": 3.75, "resistivity_times_mean_free_path_along_best_axis_1e-16_ohm_m2": 13.4, "resistivity_times_mean_free_path_along_worst_axis_1e-16_ohm_m2": 32.4}, "structure": {"cell": {"a": 9.912, "b": 5.386, "c": 7.635, "beta": 103.61}, "sites": [["Y", "8f", 0.1479, 0.1462, 0.1493], ["Rh", "8f", 0.1307, 0.368, 0.5018], ["Ge", "4e", 0, 0.6471, 0.25]], "relaxed_in": "r²SCAN", "starting_structure": "a calculated one from the Alexandria database"}, "ground_state": {"method": "r²SCAN", "program": "dft", "energy_above_hull_meV_per_atom": 42, "magnetic_order": "none"}, "notes_on_the_results": {"notes": ["The plasma frequency is 3.75 eV along c, 2.86 along b and 2.17 normal to the bc plane, with a root mean square of 3.00. On their own k-mesh, these sums have 0.64 states per eV and atom at the Fermi level.", "The resistivity times λ is 13.4 × 10⁻¹⁶ Ω m² at 2° from c, 20.1 along b and 32.4 at 2° from the normal to the bc plane, with a harmonic mean of 19.3."]}, "run_times": {"this_property": ["r²SCAN single point with band energies, 5 runs (10 atoms, 240 k-points): from 11 s (bands at 113 k-points) to 26 s (bands at 774 k-points) on 16 vCPUs (AMD EPYC), summing to 99 s.", "BoltzTraP2, band interpolation and Boltzmann transport, 3 runs (10 atoms, 5 bands): from 4 s (113 irreducible k-points) to 5 s (774 irreducible k-points) on 4 vCPUs, summing to 13 s.", "Together these used 27 vCPU-minutes."]}}